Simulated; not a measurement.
{"formula": "Ca3AgZn3", "space_group": "C2/m", "property": "relaxed structure and formation energy", "method": {"name": "r²SCAN", "program": "dft", "known_error": "On alloys and other crystals with few anions or none in our tests, it missed measured formation enthalpies by 0.05 eV per atom and volumes by 1.5% on average. Its competing phases and elements may have used any of our builds. Put on one zero, their energies agreed within 0.13 meV per atom in nine of ten, but about one magnetic run in fifty ended in another state."}, "notes": ["A learned potential took the relaxation's first steps, and DFT finished it. No distortion of lower symmetry was looked for, except any that an order of spins or orbitals brings, so the crystal may be unstable against one.", "The hull is built from a list of measured and predicted phases of these elements, in the same method. Most of those were relaxed by a learned potential and then loosely by DFT, which in a few left the potential's cell as it was.", "In our tests the cohesive energies of 22 transition metals missed by 0.4 eV per atom on average, and a compound carries its elements' errors in proportion.", "The states at the Fermi level are averaged over about 0.1 eV.", "A label such as Ca1 counts that element's sites, in the structure's order.", "The formation energy is relative to fcc Ca, fcc Ag and hcp Zn.", "Our list of phases has no other structure of this formula, so none was compared."], "structure": {"cell": {"a": 10.956, "b": 4.405, "c": 14.998, "beta": 109.3}, "sites": [["Ca", "4i", 0.0351, 0, 0.3842], ["Ca", "4i", 0.1087, 0, 0.9225], ["Ca", "4i", 0.2519, 0, 0.2328], ["Ag", "4i", 0.256, 0, 0.6032], ["Zn", "4i", 0.3741, 0, 0.4599], ["Zn", "4i", 0.4038, 0, 0.9227], ["Zn", "4i", 0.4532, 0, 0.7682]], "relaxed_in": "r²SCAN", "before_relaxation": {"source": "a calculated one from the Alexandria database", "space_group": "C2/m", "cell": {"a": 11.038, "b": 4.536, "c": 14.827, "beta": 109.74}, "sites": [["Ca", "4i", 0.0345, 0, 0.3838], ["Ca", "4i", 0.1093, 0, 0.9233], ["Ca", "4i", 0.2486, 0, 0.2308], ["Ag", "4i", 0.2549, 0, 0.6037], ["Zn", "4i", 0.3742, 0, 0.4592], ["Zn", "4i", 0.4007, 0, 0.923], ["Zn", "4i", 0.46, 0, 0.7689]]}}, "values": {"formation_energy_eV_per_atom": -0.268, "energy_above_hull_meV_per_atom": 31, "cohesive_energy_eV_per_atom": 2.2, "band_gap_eV": 0.0, "states_at_fermi_level_per_eV_per_atom": 0.67, "unenhanced_sommerfeld_coefficient_mJ_per_K2_per_mol_of_atoms": 1.57, "density_g_per_cm3": 4.13, "volume_Å3_per_atom": 24.39, "magnetic_order": "none", "dimensions_of_bonding": 3, "is_polar": false, "nearest_neighbours_Å": {"Zn–Zn": 2.55, "Ag–Zn": 2.62, "Ca–Zn": 3.13}, "neighbours": {"Ca1": "7 Zn at 3.13 to 3.51 Å, 4 Ag (2 at 3.14, 1 at 3.26 and 1 at 3.38 Å) and 4 Ca (1 at 3.79, 1 at 3.80 and 2 at 3.87 Å)", "Ca2": "7 Zn (2 at 3.15, 1 at 3.23 and 4 at 3.24 Å) and 6 Ca (1 at 3.84, 3 at 3.87 and 2 at 3.88 Å)", "Ca3": "6 Zn at 3.14 to 3.25 Å, 2 Ag at 3.32 Å and 6 Ca (1 at 3.79 and 5 at 3.87 Å)", "Ag": "4 Zn (2 at 2.62, 1 at 2.69 and 1 at 2.85 Å) and 6 Ca at 3.14 to 3.38 Å", "Zn1": "1 Zn at 2.62 Å, 3 Ag (2 at 2.62 and 1 at 2.85 Å) and 6 Ca at 3.13 to 3.51 Å", "Zn2": "2 Zn at 2.55 and 2.57 Å (118° apart) and 7 Ca at 3.15 to 3.25 Å", "Zn3": "1 Zn at 2.55 Å, 1 Ag at 2.69 Å (Zn–Zn–Ag 119°) and 7 Ca (2 at 3.14, 2 at 3.21 and 3 at 3.24 Å)"}, "shortest_distances_of_other_pairs_Å": {"Ag–Ag": 3.77}, "lowest_mixture_of_other_formulas": [{"formula": "CaZn2", "space_group": "Imma", "share_of_atoms": 0.643, "formation_energy_eV_per_atom": -0.318, "structure_is_from": "the Materials Project"}, {"formula": "Ca5Ag3", "space_group": "I4/mcm", "share_of_atoms": 0.286, "formation_energy_eV_per_atom": -0.257, "structure_is_from": "the Materials Project"}, {"formula": "CaAg", "space_group": "Cmcm", "share_of_atoms": 0.071, "formation_energy_eV_per_atom": -0.306, "structure_is_from": "the Materials Project"}], "energy_above_that_mixture_meV_per_atom": 31}, "notes_on_the_results": {"notes": ["No lower state came from starting with parallel or opposed spins."]}, "run_times": {"relaxation_and_ground_state": ["The learned potential PET-MAD, first guess at the structure, which DFT may not use (14 atoms): 21 s on 4 vCPUs (AMD EPYC).", "r²SCAN single point (14 atoms, 36 k-points, spin-polarised): 54 s on 4 vCPUs (AMD EPYC).", "r²SCAN single point, 12 runs: from 9 s (14 atoms, 120 k-points, light settings) to 51 s (28 atoms, 60 k-points, spin-polarised, light settings) on 16 vCPUs (AMD EPYC), summing to 4.3 min.", "r²SCAN relaxation (14 atoms, 120 k-points, 6 steps): 23 s on 16 vCPUs (AMD EPYC).", "r²SCAN single point with band energies (14 atoms, 144 k-points, bands at 232 k-points): 26 s on 16 vCPUs (AMD EPYC).", "Together these used 87 vCPU-minutes."]}}